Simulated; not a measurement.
{"series": "About 3 foreign atoms per nm² between two crystals of Mo(110)", "what_changes": "their element", "about": "These values are gathered from the members' own records, and the series may have further members that aren't given here. A pair of members is compared in the methods that have both. The methods disagree on it if two put it in opposite orders, each by more than any stated margin, and it's otherwise too close to tell if one is within that margin. Signs are counted likewise. A percentage is null where the mean size is within the margin. Agreement between methods doesn't show that they're right.", "quantities": [{"quantity": "the specific resistance at 300 K, in fΩ m²", "methods_and_checks": ["Landauer transmission at zero bias between perfect leads, by plane-wave DFT, with every method on one structure. The value is 1/G − (1/G₁ + 1/G₂)/2, where G₁ and G₂ are the ballistic conductances of the two leads alone. A join with foreign atoms is in the lowest form that was found with the conductors' faces free to rearrange, and not as a process would leave it. Leads of one conductor are aligned or twinned, so their clean join has no ordinary grain boundary and little or no resistance, whereas two conductors' has its own. Its values can differ twofold between nearly tied forms, or between repeats. This method missed its lab check. On sharp joins of 27 pairs of elemental metals, the main method differed from the resistances measured in cold, mostly sputtered multilayers by a factor of 1.8 on average, with 16 too high, and several off by over threefold. A magnet counted by a quarter of the sum of its two spins' resistances. Without the 4 pairs that mix most in those samples the mean factor was 1.6. Where two pairs' measurements differ by over 75%, it ordered them rightly 83% of the time. Through a layer of h-BN it was many orders of magnitude under the one measurement, whose transferred sheet may not have been in clean contact. We found no usable measurement for a conducting liner, a residue or a compound's join."], "members": [{"member": "B", "note": "It has 3.6 per nm². From the bottom up, the repeat's layers of atoms around the B are 8 Mo / 8 Mo / 7 Mo + 2 B (over 0.8 Å) / 8 Mo / 8 Mo, with 2.2, 2.2, 2.2 and 2.2 Å between their mean heights. Those foreign atoms have 1 bond to each other. The plane there that the fewest bonds between the leads' atoms cross has 91% as many as in the lower crystal, counting a bond as fading from 2.81 to 3.14 Å. Other forms, in r²SCAN: 0.248 (0.04 J/m² higher) and 0.29 (0.05 J/m² higher).", "r²SCAN": 0.28, "PBEsol": 0.269, "LAK": 0.294}, {"member": "C", "note": "It has 3.6 per nm². From the bottom up, the repeat's layers of atoms around the C are 8 Mo / 8 Mo / 2 C / 8 Mo / 8 Mo, with 2.3, 1.2, 1.2 and 2.2 Å between their mean heights. The plane there that the fewest bonds between the leads' atoms cross has 87% as many as in the lower crystal, counting a bond as fading from 2.81 to 3.14 Å. Other forms, in r²SCAN: 0.41 (0.01 J/m² higher) and 0.506 (0.02 J/m² higher)."}, {"member": "Cl", "note": "It has 3.6 per nm². From the bottom up, the repeat's layers of atoms around the Cl are 8 Mo / 8 Mo / 6 Mo + 2 Cl / 8 Mo, with 2.2, 2.2 and 2.3 Å between their mean heights. The plane there that the fewest bonds between the leads' atoms cross has 72% as many as in the lower crystal, counting a bond as fading from 2.81 to 3.14 Å. Other forms, in r²SCAN: 0.613 (0.02 J/m² higher) and 0.445 (0.05 J/m² higher).", "r²SCAN": 0.645, "PBEsol": 0.606, "LAK": 0.696}, {"member": "F", "note": "It has 3.6 per nm². From the bottom up, the repeat's layers of atoms around the F are 8 Mo / 7 Mo + 2 F / 8 Mo, with 2.3 and 2.3 Å between their mean heights. The plane there that the fewest bonds between the leads' atoms cross has 87% as many as in the lower crystal, counting a bond as fading from 2.81 to 3.14 Å. Other forms, in r²SCAN: 0.4 (0.03 J/m² higher) and 0.491 (0.11 J/m² higher).", "r²SCAN": 0.384, "PBEsol": 0.37, "LAK": 0.409}, {"member": "H", "note": "It has 3.6 per nm². From the bottom up, the repeat's layers of atoms around the H are 8 Mo / 8 Mo / 1 H / 8 Mo + 1 H / 8 Mo / 8 Mo, with 2.2, 0.6, 1.7, 2.2 and 2.2 Å between their mean heights. The plane there that the fewest bonds between the leads' atoms cross has 99% as many as in the lower crystal, counting a bond as fading from 2.81 to 3.14 Å. Other forms, in r²SCAN: 0.11 (0.00 J/m² higher) and 0.104 (0.01 J/m² higher).", "r²SCAN": 0.107, "PBEsol": 0.0978, "LAK": 0.12}, {"member": "N", "note": "It has 3.6 per nm². From the bottom up, the repeat's layers of atoms around the N are 8 Mo / 8 Mo / 2 N / 8 Mo / 8 Mo, with 2.2, 1.2, 1.2 and 2.2 Å between their mean heights. The plane there that the fewest bonds between the leads' atoms cross has 85% as many as in the lower crystal, counting a bond as fading from 2.81 to 3.14 Å. Other forms, in r²SCAN: 0.451 (0.02 J/m² higher) and 0.568 (0.04 J/m² higher).", "r²SCAN": 0.458, "PBEsol": 0.43, "LAK": 0.494}, {"member": "O", "note": "It has 3.6 per nm². From the bottom up, the repeat's layers of atoms around the O are 8 Mo / 8 Mo / 1 O / 7 Mo / 1 O / 8 Mo / 8 Mo, with 2.2, 1.3, 0.9, 0.9, 1.3 and 2.2 Å between their mean heights. The plane there that the fewest bonds between the leads' atoms cross has 94% as many as in the lower crystal, counting a bond as fading from 2.81 to 3.14 Å. Other forms, in r²SCAN: 0.33 (0.03 J/m² higher).", "r²SCAN": 0.379, "PBEsol": 0.357, "LAK": 0.405}, {"member": "S", "note": "It has 3.6 per nm². From the bottom up, the repeat's layers of atoms around the S are 8 Mo / 6 Mo + 2 S / 8 Mo, with 2.2 and 2.2 Å between their mean heights. The plane there that the fewest bonds between the leads' atoms cross has 80% as many as in the lower crystal, counting a bond as fading from 2.81 to 3.14 Å. Other forms, in r²SCAN: 0.411 (0.05 J/m² higher) and 0.619 (0.11 J/m² higher).", "r²SCAN": 0.655, "PBEsol": 0.619, "LAK": 0.696}, {"member": "Si", "note": "It has 3.6 per nm². From the bottom up, the repeat's layers of atoms around the Si are 8 Mo / 7 Mo + 1 Si / 7 Mo + 1 Si / 8 Mo, with 2.2, 2.2 and 2.2 Å between their mean heights. The plane there that the fewest bonds between the leads' atoms cross has 76% as many as in the lower crystal, counting a bond as fading from 2.81 to 3.14 Å.", "r²SCAN": 0.558, "PBEsol": 0.533, "LAK": 0.593}]}, {"quantity": "the least work of separation that was found, with the foreign atoms free to take either face, in J/m²", "methods_and_checks": ["Plane-wave DFT, at 0 K, with the other methods as single points. A join with foreign atoms is in the lowest form that was found with the conductors' faces free to rearrange, and not as a process would leave it. Leads of one conductor are aligned or twinned, so their clean join has no ordinary grain boundary and little or no resistance, whereas two conductors' has its own. Its values can differ twofold between nearly tied forms, or between repeats. The work of separation is the least that was found for a cut at the join, with the foreign atoms free to take any place on either face, so a fast crack may need more. The leads' atoms only relax after each such move, though that can rebuild a face. None comes from or goes to the bulk on parting, so the faces keep any vacancies of the join. Works of adhesion missed our lab check, on 12 similar pairs, nearly all with Cu. Clean cells at 0 K differed from the measurements, most of which were made hot, by 99% of their size on average (10 too high)."], "members": [{"member": "B", "note": "It has 3.6 per nm². From the bottom up, the repeat's layers of atoms around the B are 8 Mo / 8 Mo / 7 Mo + 2 B (over 0.8 Å) / 8 Mo / 8 Mo, with 2.2, 2.2, 2.2 and 2.2 Å between their mean heights. Those foreign atoms have 1 bond to each other. The plane there that the fewest bonds between the leads' atoms cross has 91% as many as in the lower crystal, counting a bond as fading from 2.81 to 3.14 Å.", "r²SCAN": 5.56, "PBEsol": 5.79, "RPBE": 4.83}, {"member": "C", "note": "It has 3.6 per nm². From the bottom up, the repeat's layers of atoms around the C are 8 Mo / 8 Mo / 2 C / 8 Mo / 8 Mo, with 2.3, 1.2, 1.2 and 2.2 Å between their mean heights. The plane there that the fewest bonds between the leads' atoms cross has 87% as many as in the lower crystal, counting a bond as fading from 2.81 to 3.14 Å.", "r²SCAN": 5.44, "PBEsol": 5.74, "RPBE": 4.72}, {"member": "Cl", "note": "It has 3.6 per nm². From the bottom up, the repeat's layers of atoms around the Cl are 8 Mo / 8 Mo / 6 Mo + 2 Cl / 8 Mo, with 2.2, 2.2 and 2.3 Å between their mean heights. The plane there that the fewest bonds between the leads' atoms cross has 72% as many as in the lower crystal, counting a bond as fading from 2.81 to 3.14 Å.", "r²SCAN": 3.19, "PBEsol": 3.64, "RPBE": 2.52}, {"member": "F", "note": "It has 3.6 per nm². From the bottom up, the repeat's layers of atoms around the F are 8 Mo / 7 Mo + 2 F / 8 Mo, with 2.3 and 2.3 Å between their mean heights. The plane there that the fewest bonds between the leads' atoms cross has 87% as many as in the lower crystal, counting a bond as fading from 2.81 to 3.14 Å.", "r²SCAN": 4.08, "PBEsol": 4.27, "RPBE": 3.27}, {"member": "H", "note": "It has 3.6 per nm². From the bottom up, the repeat's layers of atoms around the H are 8 Mo / 8 Mo / 1 H / 8 Mo + 1 H / 8 Mo / 8 Mo, with 2.2, 0.6, 1.7, 2.2 and 2.2 Å between their mean heights. The plane there that the fewest bonds between the leads' atoms cross has 99% as many as in the lower crystal, counting a bond as fading from 2.81 to 3.14 Å.", "r²SCAN": 5.29, "PBEsol": 5.5, "RPBE": 4.56}, {"member": "N", "note": "It has 3.6 per nm². From the bottom up, the repeat's layers of atoms around the N are 8 Mo / 8 Mo / 2 N / 8 Mo / 8 Mo, with 2.2, 1.2, 1.2 and 2.2 Å between their mean heights. The plane there that the fewest bonds between the leads' atoms cross has 85% as many as in the lower crystal, counting a bond as fading from 2.81 to 3.14 Å.", "r²SCAN": 4.88, "PBEsol": 5.15, "RPBE": 4.12}, {"member": "O", "note": "It has 3.6 per nm². From the bottom up, the repeat's layers of atoms around the O are 8 Mo / 8 Mo / 1 O / 7 Mo / 1 O / 8 Mo / 8 Mo, with 2.2, 1.3, 0.9, 0.9, 1.3 and 2.2 Å between their mean heights. The plane there that the fewest bonds between the leads' atoms cross has 94% as many as in the lower crystal, counting a bond as fading from 2.81 to 3.14 Å.", "r²SCAN": 4.58, "PBEsol": 4.81, "RPBE": 3.79}, {"member": "S", "note": "It has 3.6 per nm². From the bottom up, the repeat's layers of atoms around the S are 8 Mo / 6 Mo + 2 S / 8 Mo, with 2.2 and 2.2 Å between their mean heights. The plane there that the fewest bonds between the leads' atoms cross has 80% as many as in the lower crystal, counting a bond as fading from 2.81 to 3.14 Å.", "r²SCAN": 4.33, "PBEsol": 4.79, "RPBE": 3.65}, {"member": "Si", "note": "It has 3.6 per nm². From the bottom up, the repeat's layers of atoms around the Si are 8 Mo / 7 Mo + 1 Si / 7 Mo + 1 Si / 8 Mo, with 2.2, 2.2 and 2.2 Å between their mean heights. The plane there that the fewest bonds between the leads' atoms cross has 76% as many as in the lower crystal, counting a bond as fading from 2.81 to 3.14 Å. On parting, 1 Mo of the leads moved by over 1 Å (up to 2.8), and the work includes whatever that rebuilding gains.", "r²SCAN": 5.44, "PBEsol": 5.66, "RPBE": 4.71}], "agreement": {"margin": 0.05, "all methods": {"on_each_member's_sign": {"agree": 9, "disagree": 0}, "on_each_pair's_order": {"agree": 33, "disagree": 0, "too_close_to_tell": 3}}, "PBEsol against r²SCAN": {"on_each_member's_sign": {"agree": 9, "disagree": 0}, "on_each_pair's_order": {"agree": 33, "disagree": 0, "too_close_to_tell": 3}, "mean_difference": 0.284, "mean_absolute_difference_as_percent_of_the_mean_size": 6.0, "mean_absolute_difference_in_changes_between_members_as_percent_of_their_mean_size": 12.1}, "RPBE against r²SCAN": {"on_each_member's_sign": {"agree": 9, "disagree": 0}, "on_each_pair's_order": {"agree": 35, "disagree": 0, "too_close_to_tell": 1}, "mean_difference": -0.736, "mean_absolute_difference_as_percent_of_the_mean_size": 15.5, "mean_absolute_difference_in_changes_between_members_as_percent_of_their_mean_size": 5.9}}}]}